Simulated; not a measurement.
{"formula": "In3IBrCl", "space_group": "P2_1/m", "property": "relaxed structure and formation energy", "method": {"name": "r²SCAN+rVV10", "program": "our DFT code"}, "notes": ["The values with spin–orbit coupling rest on a further run, with no atom moved. All the others leave it out. In our tests on six compounds, our DFT code and VASP differed by 0.01 eV per atom on average in the coupling's effect on the formation energy.", "The hull is built from a list of measured and predicted phases of these elements, in the same method. Most of those were relaxed by a learned potential and then loosely by DFT, which in a few left the potential's cell as it was.", "A label such as In1 counts that element's sites, in the structure's order.", "Our list of phases has no other structure of this formula, so none was compared.", "The gap of a halide in r²SCAN+rVV10 is typically 25 to 35% too narrow, by our tests."], "values": {"formation_energy_eV_per_atom": -0.744, "energy_above_hull_meV_per_atom": 14, "cohesive_energy_eV_per_atom": 2.77, "band_gap_eV": 1.47, "gap_is_direct": false, "least_direct_gap_eV": 1.89, "density_g_per_cm3": 5.02, "volume_Å3_per_atom": 32.37, "magnetic_order": "none", "formation_energy_with_spin_orbit_eV_per_atom": -0.733, "band_gap_with_spin_orbit_eV": 1.43, "least_direct_gap_with_spin_orbit_eV": 1.85, "dimensions_of_bonding": 3, "is_polar": false, "nearest_neighbours_Å": {"In–Cl": 2.77, "In–Br": 3.01, "In–I": 3.43}, "neighbours": {"In1": "3 Br (1 at 3.01 and 2 at 3.30 Å), 2 I at 3.43 Å and 2 In at 3.56 Å", "In2": "1 Cl at 2.77 Å, 2 Br at 3.22 Å, 2 In at 3.31 Å and 3 I (2 at 3.53 and 1 at 3.87 Å) [1 more Br at 3.96 Å]", "In3": "3 Cl (1 at 2.83 and 2 at 3.03 Å), 2 I at 3.47 Å and 2 In at 3.56 Å", "I": "7 In at 3.43 to 3.87 Å", "Br": "5 In (1 at 3.01, 2 at 3.22 and 2 at 3.30 Å)", "Cl": "4 In (1 at 2.77, 1 at 2.83 and 2 at 3.03 Å)"}, "lowest_mixture_of_other_formulas": [{"formula": "InBr", "space_group": "Cmcm", "share_of_atoms": 0.333, "formation_energy_eV_per_atom": -0.741, "structure_is_from": "the Materials Project"}, {"formula": "InI", "space_group": "Cmcm", "share_of_atoms": 0.333, "formation_energy_eV_per_atom": -0.522, "structure_is_from": "the Materials Project"}, {"formula": "In7Cl9", "space_group": "Pa-3", "share_of_atoms": 0.296, "formation_energy_eV_per_atom": -1.137, "structure_is_from": "the Materials Project"}, {"formula": "In", "share_of_atoms": 0.037}], "energy_above_that_mixture_meV_per_atom": 14}, "structure": {"cell": {"a": 8.81, "b": 4.518, "c": 10.181, "beta": 106.57}, "sites": [["In", "2e", 0.0186, 0.25, 0.2168], ["In", "2e", 0.462, 0.25, 0.1054], ["In", "2e", 0.7453, 0.25, 0.5391], ["I", "2e", 0.2435, 0.25, 0.7171], ["Br", "2e", 0.8068, 0.25, 0.927], ["Cl", "2e", 0.4289, 0.25, 0.3679]], "relaxed_in": "r²SCAN+rVV10", "before_relaxation": {"source": "a calculated one from the Alexandria database", "space_group": "P2_1/m", "cell": {"a": 8.956, "b": 4.623, "c": 10.67, "beta": 106.19}, "sites": [["In", "2e", 0.0161, 0.25, 0.2036], ["In", "2e", 0.4673, 0.25, 0.1136], ["In", "2e", 0.7381, 0.25, 0.5271], ["I", "2e", 0.2423, 0.25, 0.7224], ["Br", "2e", 0.8034, 0.25, 0.9252], ["Cl", "2e", 0.4217, 0.25, 0.3661]]}}, "notes_on_the_results": {"notes": ["DFT reaches this structure both by itself and after a learned potential has taken the relaxation's first steps. No distortion of lower symmetry was looked for, except any that an order of spins or orbitals brings, so the crystal may be unstable against one.", "Through its 2 I and 3 Br, In1 shares edges with 9 In, and corners with 6 In (In–Br/I–In 138 to 149°). Through its 3 I, 2 Br and 1 Cl, In2 shares a face with 1 In, edges with 8 In, and corners with 10 In (In–Cl/Br/I–In 120 to 149°). Through its 2 I and 3 Cl, In3 shares a face with 1 In, edges with 5 In, and corners with 8 In (In–Cl/I–In 120 to 138°).", "The formation energy is relative to fcc In, solid I₂, solid Br₂ and Cl₂ molecules.", "No moments survive from a start with parallel spins.", "The band gap is indirect, from the zone-boundary point k = (0, 0, 0.5) to a point near k = (0, 0.4, 0). The least direct gap lies at a point near k = (0, 0.35, 0). Here k is in the reciprocal axes of the conventional cell."], "on_the_method": {"known_error": "On compounds with a large volume per atom in our tests, it missed measured formation enthalpies by 0.06 eV per atom and volumes by 1.7% on average. Its competing phases and elements may have used any of our builds. Put on one zero, their energies agreed within 0.13 meV per atom in nine of ten, but about one magnetic run in fifty ended in another state."}}, "run_times": {"relaxation_and_ground_state": ["The learned potential PET-MAD, first guess at the structure, which DFT may not use (12 atoms): 16 s on 4 vCPUs (AMD EPYC).", "Our DFT code, r²SCAN+rVV10 single point, 3 runs (12 atoms): from 13 s (18 k-points) to 29 s (30 k-points, spin-polarised) on 4 vCPUs (Intel Xeon), summing to 70 s.", "Our DFT code, r²SCAN+rVV10 relaxation, 3 runs (12 atoms): from 5 s (100 k-points, 2 steps) to 15 s (18 k-points, 6 steps) on 16 vCPUs, summing to 32 s.", "Our DFT code, r²SCAN+rVV10 single point with band energies, 2 runs (12 atoms, 30 k-points): 12 s (bands at 39 k-points) and 15 s (bands at 69 k-points) on 16 vCPUs (Intel Xeon).", "Our DFT code, r²SCAN+rVV10 single point with band energies (12 atoms, 30 k-points, bands at 9 k-points): 20 s on 4 vCPUs (Intel Xeon).", "Our DFT code, r²SCAN+rVV10+SOC single point with band energies (12 atoms, 18 k-points, bands at 15 k-points): 18 s on 16 vCPUs (Intel Xeon).", "Together these used 28 vCPU-minutes."]}}